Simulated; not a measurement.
{"formula": "Zn2TeSe", "space_group": "P-4m2", "property": "point defect", "of": {"defect": "interstitial Te"}, "method": {"name": "HSE06 supercell at one k-point, with the atoms held where r²SCAN+rVV10 left them after a search in PBEsol, and corrected for its size", "program": "VASP 6.6.1, with our DFT code for the band gap and the permittivities, and pydefect 0.10.1 for the correction", "known_error": "This sort of defect wasn't checked systematically, but donors' levels deeper than 0.1 eV were 0.3 eV from measured ones on average, and anion vacancies' 0.5 eV."}, "notes": ["Charges from +2 to −2 were calculated, in a supercell of 48 atoms whose images lie 11.0 Å apart. There, at one mean-value k-point, away from Γ, VASP relaxed 22 defect structures with PBEsol, and then, with r²SCAN+rVV10, the best at each charge that the defect held. A relaxation stops, often at its first step in the second functional, once it is predicted to gain under 4 meV more in the first or 8 meV in the second, and that gain is counted. One that runs out of steps may have up to 50 meV left. The size correction (after Kumagai and Oba) uses a static permittivity of 9.9 to 10.1 by axis.", "Each charge's spin was chosen in PBEsol, at a k-point that splits degenerate levels, so a higher one may be the true one. Only its likeliest places were calculated, so a lower one may have been missed. Only the nearest neighbours are listed, so longer bonds may be left out.", "The remaining notes are on the crystal's structure and ground state.", "The gap in r²SCAN+rVV10 is typically 20 to 30% too narrow, by our tests.", "With spin–orbit coupling a gap in r²SCAN+rVV10 is usually too narrow, so it needn't be nearer the real one than the gap without."], "caution": "Some of these results are doubtful; see the notes after them.", "values": {"host_band_gap_eV": 1.99, "stable_charges": [2, 1, 0], "transition_levels": [{"charges": "+2/+1", "above_valence_band_eV": 0.02, "below_conduction_band_eV": 1.96}, {"charges": "+1/0", "above_valence_band_eV": 0.32, "below_conduction_band_eV": 1.67}]}, "structure": {"cell": {"a": 4.152, "c": 5.847}, "sites": [["Zn", "2g", 0, 0.5, 0.2686], ["Te", "1a", 0, 0, 0], ["Se", "1c", 0.5, 0.5, 0.5]], "relaxed_in": "r²SCAN+rVV10", "starting_structure": "an ordered model of a disordered alloy, made by putting other elements into a structure from the Materials Project or the Crystallography Open Database and relaxing it with the learned potential PET-OMat"}, "ground_state": {"method": "r²SCAN+rVV10", "program": "our DFT code", "energy_above_hull_meV_per_atom": 25, "magnetic_order": "none"}, "repeats": [{"of": "the study of a defect in HSE06", "report": ["Our DFT code repeated one HSE06 run for each charge that counts, on the structure that was picked from VASP's runs, with its own PAW files. Counting from the valence-band top, it has (+2/+1) at 0.01 eV (0.02 eV); (+1/0) at 0.33 eV (0.32 eV). VASP's values are in brackets. The gap, the step from the supercell's k-point to the true valence-band top and the permittivity weren't repeated. Our DFT code's orbitals weren't examined, so VASP's runs decide which states count.", "VASP finds no acceptor level, and the states that our DFT code repeated give none."], "run_times": {"this_calculation": ["Our DFT code, HSE06 single point, 5 runs (1 k-point): from 65 s (49 atoms) to 3.7 min (49 atoms, spin-polarised, charged cell) on 16 vCPUs, summing to 9.5 min.", "pydefect, finite-size charge corrections, 3 runs: 2 s each on 4 vCPUs (Intel Xeon), summing to 6 s.", "Our DFT code, r²SCAN+rVV10 single point with band energies (4 atoms, 245 k-points, bands at 26 k-points): 8 s on 4 vCPUs (AMD EPYC).", "Together these used 2.5 vCPU-hours."]}}], "notes_on_the_results": {"notes": ["VASP then ran HSE06 on four of the defect's structures and on the perfect cell, with the atoms held. Those are the states that were stable in r²SCAN or might become so, and the hybrid hasn't tested any other charge. The valence-band top is the perfect cell's highest level, moved by r²SCAN's step from its k-point to the true top, and the gap of 2.0 eV is HSE06's by our DFT code. These values leave out spin–orbit coupling, which narrows the ground state's gap by 0.23 eV.", "As the Fermi level rises through the gap, the defect's charge goes from +2 to +1, then 0. (+2/+1) lies 0.02 eV above the valence-band top and 1.96 eV below the conduction-band bottom. (+1/0) lies 0.32 eV above the valence-band top and 1.67 eV below the conduction-band bottom. No negative state was found to be stable in the gap.", "Counting from the valence-band top, the study from r²SCAN+rVV10's energies, in the same gap, has (+1/0) at 0.35 eV.", "At a charge of 0, it has 1 Se at 2.48 Å and 2 Zn at 2.54 to 2.61 Å, and one Se atom has moved 1.4 Å away from it. At a charge of +1, with one unpaired electron and 59% of the atoms' spin on one Te and one Se, it has 1 Se at 2.45 Å and 2 Zn at 2.60 to 2.68 Å, and one Se atom has moved 1.4 Å away from it. At a charge of +2, it has 1 Se at 2.42 Å and 2 Zn at 2.69 to 2.79 Å, and one Se atom has moved 1.0 Å away from it.", "That near the valence-band top, and at so high a charge, (+2/+1) may not lie in the gap at all, given the error of the correction for the cell's size.", "The remaining notes are on the crystal's structure and ground state.", "Another structure of this formula, one from Alexandria in space group I-42d, lies 11 meV per atom below the crystal."]}, "run_times": {"this_property": ["Our DFT code, r²SCAN single point, 2 runs (4 atoms): 8 s (96 k-points) and 14 s (392 k-points) on 4 vCPUs (Intel Xeon).", "Our DFT code, r²SCAN single point with band energies, 3 runs (4 atoms): from 7 s (96 k-points, bands at 3 k-points) to 19 s (96 k-points, bands at 78 k-points) on 4 vCPUs (Intel Xeon), summing to 35 s.", "Our DFT code, HSE06 single point with band energies (4 atoms, 108 k-points, bands at 1 k-point): 13 s on 16 vCPUs (AMD EPYC).", "Our DFT code, r²SCAN DFPT Γ-point phonons, permittivity and Born charges with their ground state (4 atoms, 150 k-points, 968-point k-mesh for the density and further k-points of its own for the field's response): 1.9 min on 4 vCPUs (Intel Xeon).", "pydefect, finite-size charge corrections, 21 runs: 2 to 3 s each on 4 vCPUs (Intel Xeon), summing to 47 s.", "Its runs, timed or not, include those on the perfect crystal, and the semilocal search for the defect's structures."]}}